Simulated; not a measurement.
{"formula": "GdI", "space_group": "R-3m", "property": "orbital make-up of the electronic states", "method": {"name": "r²SCAN+rVV10, with Löwdin's projections of the states", "program": "our DFT code", "known_error": "In our tests on 61 crystals, our DFT code and VASP agreed within 0.05 eV on a centre and 1 point on a share nine times in ten, but another choice of orbitals often changes a share by 10 to 60% of itself, and typically moves a centre by 0.1 eV, or by 0.3 for an early metal's d and 0.7 for a metal's p."}, "notes": ["Our DFT code projects the states on free atoms' orbitals, made orthogonal by Löwdin's method, and our own script averages over energy, so counts and shares are approximate.", "A shell's centre is the mean energy of the middle 80% of its filled states, over all its element's atoms, and its marks are the means around their 10% and 90% points. Its count includes its share of the bonds, so a formally empty shell has one too.", "r²SCAN puts Gd's filled 4f states about 3 eV too high, and its empty ones too low.", "Energies are from the Fermi level, and states are counted down to −12 eV, or −17 for Gd 5d and I 5p. A shell may have gaps between its marks, so its centre is a mean and needn't be a level. Weight in a distant band can pull a mark far out, and the centre too.", "Densities of states are of both spins, and are converged to about 5%, except beside narrow peaks and in dips. Those at the Fermi level are averaged over about 0.1 eV, so beside a steep edge they take in its tail.", "The rest of the states lies in shells that aren't named, such as most elements' outer s, or in no orbital, as between the atoms. Most metals' empty p shells aren't projected on, so their neighbours' counts and shares take in part of that weight.", "The d shell of Gd is wide enough to take in part of the neighbours' states, so its weight in the filled states and at the Fermi level can be too high.", "These states are calculated without spin–orbit coupling, which would split Gd 4f and I 5p.", "The remaining notes are on the crystal's structure and ground state.", "Without a U, r²SCAN+rVV10 can turn an insulating oxide or halide with moments into a metal."], "caution": "The crystal's structure or ground state is in some doubt; see the notes after the results.", "values": {"filled_shells": {"Gd 5d": {"electrons_per_atom": 2.1, "centre_eV": -2.46, "lower_mark_eV": -7.0, "upper_mark_eV": -0.9}, "Gd 4f": {"electrons_per_atom": 7.0, "centre_eV": -6.47, "lower_mark_eV": -6.5, "upper_mark_eV": -6.4}, "I 5p": {"electrons_per_atom": 5.2, "centre_eV": -4.48, "lower_mark_eV": -5.7, "upper_mark_eV": -3.2}}, "states_at_the_fermi_level_per_eV_per_atom": 0.2, "mean_states_per_eV_per_atom_in_ranges_from_the_fermi_level": {"−1.5 to 0 eV": 0.32, "−0.3 to 0 eV": 0.088, "0 to 0.3 eV": 0.62, "0 to 1.5 eV": 3.12}, "shares_at_the_fermi_level_percent": {"Gd 5d": 69, "Gd 4f": 13, "I 5p": 7, "the rest": 12}, "states_at_the_fermi_level_per_eV_per_atom_of_its_element": {"Gd 5d": 0.27, "Gd 4f": 0.052, "I 5p": 0.026}}, "structure": {"cell": {"a": 3.989, "c": 31.306}, "sites": [["Gd", "6c", 0, 0, 0.2097], ["I", "6c", 0, 0, 0.3895]], "relaxed_in": "r²SCAN+rVV10", "starting_structure": "a calculated one from the Alexandria database"}, "ground_state": {"method": "r²SCAN+rVV10", "program": "our DFT code", "energy_above_hull_meV_per_atom": 29, "magnetic_order": "ferromagnetic", "kind_of_order_is_decided_in_this_method": false}, "notes_on_the_results": {"notes": ["Within 1.5 eV of the Fermi level the density of states, per eV and atom and averaged over about 0.1 eV, is highest (11.74) at +0.75 eV. It stays above half of that from +0.58 to +0.93 eV. Within 1.5 eV of the Fermi level it is lowest (0.062) at −0.30 eV.", "The remaining notes are on the crystal's structure and ground state.", "The crystal's relaxation began in space group C2/m with 4 atoms in the primitive cell, and ended within 0.03 Å of the higher symmetry of space group R-3m.", "The magnetic order is undecided, since the lowest states are too close to rank with confidence.", "r²SCAN+rVV10 can choose the wrong magnetic order in a metal."]}, "run_times": {"this_property": ["Our DFT code, r²SCAN+rVV10 single point with density of states (4 atoms, 400 k-points, 2,527-point k-mesh for the density of states, spin-polarised): 1.9 min on 16 vCPUs (Intel Xeon)."]}}